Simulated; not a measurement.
{"formula": "KNaSnF6", "space_group": "Pna2_1", "property": "spin–orbit splittings at the band edges", "method": {"name": "r²SCAN with spin–orbit coupling", "program": "dft", "known_error": "In our tests on 11 semiconductors with no atom heavier than tellurium, r²SCAN's split-off energies were typically 5% under the measured ones (in Carrier and Wei, arXiv:cond-mat/0403409), while its gaps are usually too narrow, and its spin splittings have had only one test against measurement (Sakano et al., arXiv:1205.3005)."}, "notes": ["The bands, and so the gap, were made self-consistent with spin–orbit coupling, with no atom moved.", "Coordinates of k are in the reciprocal axes of the conventional cell.", "The remaining notes are on the crystal's structure and ground state.", "The gap of a halide in r²SCAN is typically 25 to 35% too narrow, by our tests."], "structure": {"cell": {"a": 11.779, "b": 5.977, "c": 8.11}, "sites": [["K", "4a", 0.0445, 0.0386, 0], ["Na", "4a", 0.1478, 0.5563, 0.2459], ["Sn", "4a", 0.1355, 0.5512, 0.7439], ["F", "4a", 0.0105, 0.2875, 0.282], ["F", "4a", 0.0408, 0.2814, 0.7027], ["F", "4a", 0.125, 0.6497, 0.5129], ["F", "4a", 0.141, 0.4538, 0.9763], ["F", "4a", 0.2092, 0.8342, 0.8069], ["F", "4a", 0.2198, 0.8996, 0.197]], "relaxed_in": "r²SCAN", "starting_structure": "a measured one from the Crystallography Open Database"}, "values": {"r²SCAN_gap_without_the_coupling_eV": 6.42, "r²SCAN_gap_with_the_coupling_eV": 6.42, "valence_top_at": "near k = (0.5, 0.5, 0.42)", "conduction_bottom_at": "Γ", "valence_spin_splitting_meV": 0, "conduction_spin_splitting_meV": 0, "conduction_spin_splitting_coefficient_α_eV_Å": "under 0.05"}, "ground_state": {"method": "r²SCAN", "program": "dft", "energy_above_hull_meV_per_atom": 0, "magnetic_order": "none"}, "notes_on_the_results": {"notes": ["Without the coupling, neither edge is a threefold level that lies clear of the other bands, so no split-off energy is given.", "Spins at the valence edge: the band's two branches lie within 1 meV of each other. The edge lies 0.065 Å⁻¹ from the zone-boundary point k = (0.5, 0.5, 0.5), where time reversal makes them meet, and 3.3 meV higher than the band there. That is more than the splitting, so the edge has been moved by something else, and no linear coefficient describes it.", "Spins at the conduction edge: the band's two branches lie within 1 meV of each other. Near Γ they have no splitting that is linear in k, or one with a coefficient under 0.05 eV Å."]}, "run_times": {"this_property": ["r²SCAN+SOC single point with band energies (36 atoms, 16 k-points, with a search for the band edges over many further k-points): 3.4 min on 16 vCPUs (AMD EPYC)."]}}